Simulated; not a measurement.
{"step": "CHOH* → COH* + H*", "face": "θ-CuAl₂(101)", "about": "Part of a network of reactions for the thermal atomic layer deposition of CuAl2 on itself. The slab was cut from the crystal at rev-vdW-DF2's lattice (a = 6.044, c = 4.870 Å), and is 6.3 Å thick, with its lowest 42% of atoms held and Al and Cu outermost. In rev-vdW-DF2 its surface energy is 20% above that of the lowest face that was tried, (001), at chemical potentials midway between those of the film's equilibria with its two neighbouring solids. In rev-vdW-DF2's tests of this slab with Cl, CO and an adatom, a finer k-mesh than the energies' moved an energy of adsorption by up to 0.03 eV (2.5%), a wider cell (where the site was the same) by 0.01 eV (1.1%), and more held layers by 0.11 eV (10.4%), where the percentages are of those energies' mean size. By rev-vdW-DF2's static energies this ending would take up more Al even at the film's Al-poor limit, so a lone fragment here binds to a face that would probably be partly covered. The film is taken to be this form of the crystal, though it may grow in another, or be amorphous.", "method": "Plane-wave PAW DFT in our DFT code. rev-vdW-DF2 made the structures and vibrations, from starts that learned potentials proposed, and r²SCAN+rVV10, optB88-vdW and RPBE are single points on those structures. optB88-vdW is close kin to rev-vdW-DF2, so their agreement shows little, and RPBE has no dispersion, so it binds large fragments too weakly. A star marks what is adsorbed. Each fragment is alone in its cell on a clean face, where a film that grows is crowded and rough. Energies are electronic, with no zero-point energy unless they say so. The slab is Al48Cu24, with its lowest 30 atoms held, in a cell of 1.41 nm² by 22.5 Å, with a dipole correction. Its k-mesh is 2×2 shifted for structures and 3×3 shifted for energies, which are extrapolated from a Gaussian smearing of 0.2 eV. Each energy had a search for lower electronic states. rev-vdW-DF2's also tested for a magnet, and the other methods have spin only where it found one. Wavenumbers are with the slab held still, so by the reduced mass the stretch of a bond to one of its atoms is too low, by up to about half where that atom is much the lighter. Reactants and products are each at their lowest found, and apart, from runs that aren't among those timed here. Atoms count as bonded within 1.22 times the sum of their covalent radii plus 0.1 Å, and hollows of different stacking aren't told apart.", "search": "The learned potential PET-MAD began 18 scans and 40 guesses with the bonds half made, and refined the lowest, which it also tried at 24 other places. Another learned potential climbed from 32 copies of the lowest tops. DFT tried 4 of the lowest paths, and a lower one may exist. Moves between sites and conformers are taken to be faster than the step. One calculator jumped between all these structures, which is the likely cause of any warning on its trajectory's energy.", "known_errors": ["Against 15 barriers of small molecules on Ru, Rh, Ir and NiAl, derived from measurements (three are those of functionals that match molecular beams, one of them RPBE), the mean absolute error was 0.41 eV (46% of the mean size) in rev-vdW-DF2, 0.50 (55%) in r²SCAN+rVV10, 0.35 (39%) in optB88-vdW and 0.16 (18%) in RPBE. On average rev-vdW-DF2 put the 7 from the gas 0.56 eV (77%) too low, the 5 splittings on the surface 0.29 eV (31%) too low and the 3 recombinations 0.28 eV (22%) too high. In rev-vdW-DF2, 29 differences between them of over 0.2 eV (0.87 on average) were 58% off, and 86% had the right sign. So rev-vdW-DF2 missed our pass mark (0.2 eV and 25%, with differences under 50% off and 85% right in sign). RPBE met it. Trends between faces are barely tested. No measured case had a halogen, a precursor or a large ligand, or was on Mo or a silicide.", "A random 162 steps were searched again on PET-MAD alone, about three times as hard and from another seed. In rev-vdW-DF2 its top was over 0.1 eV lower (about 14% of a typical barrier) in 24, and that much higher in 11. Only 10 of the lower ones were converged saddles that lead to the products, and those were at most 0.5 eV lower.", "As a test of the program alone, VASP made r²SCAN+rVV10 single points on the same structures for 1099 steps of smaller fragments without spin. Its barriers differed from our DFT code's by a mean 0.004 eV (0.6% of their mean size), and by at most 0.03."], "outcome": "The top is a saddle that was converged on DFT's forces, with a negative curvature along its mode. DFT relaxations from its two sides gave the structures before and after it. Those could stop at 0.05 eV/Å, so either may be a shelf and no true minimum.", "top_above_the_reactants_eV": {"rev-vdW-DF2": 1.23, "r²SCAN+rVV10": 1.39, "optB88-vdW": 1.25, "RPBE": 1.11, "range": "0.28 eV, 22% of their mean size (0.16 eV without RPBE)"}, "reaction_energy_eV": {"rev-vdW-DF2": 0.46, "r²SCAN+rVV10": 0.47, "optB88-vdW": 0.44, "RPBE": 0.66, "range": "0.22 eV, 43% of their mean size (0.03 eV without RPBE)", "signs": "agree"}, "rates": {"about": "By transition-state theory, at kT/h over the highest in free energy of the top and the two sides, with no tunnelling, diffusion or count of equivalent paths. Where two fragments meet, a constant is per site, and is to be multiplied by both coverages. The adsorbate's atoms vibrate harmonically on a rigid slab, with imaginary modes and those under 50 cm⁻¹ raised to that, which understates the entropy of what is loosely bound.", "°C": [200, 300, 400], "forward": {"rev-vdW-DF2_zero_point_change_to_the_top_eV": -0.15, "rev-vdW-DF2_prefactor_over_the_top_at_300_°C_per_s": "3.2e+13", "log10_rate_constant_per_s": {"rev-vdW-DF2": [1.9, 4.0, 5.4], "r²SCAN+rVV10": [0.2, 2.6, 4.3], "optB88-vdW": [1.7, 3.8, 5.3], "RPBE": [3.2, 5.0, 6.4], "range": [3.0, 2.4, 2.1], "range_without_RPBE": [1.7, 1.4, 1.1]}}, "backward": {"rev-vdW-DF2_zero_point_change_to_the_top_eV": 0.0, "rev-vdW-DF2_prefactor_over_the_top_at_300_°C_per_s": "3.1e+13", "log10_rate_constant_per_s": {"rev-vdW-DF2": [5.3, 6.8, 7.8], "r²SCAN+rVV10": [3.8, 5.5, 6.7], "optB88-vdW": [4.9, 6.5, 7.6], "RPBE": [8.7, 9.6, 10.2], "range": [4.9, 4.1, 3.5], "range_without_RPBE": [1.5, 1.3, 1.1]}}}, "in_rev-vdW-DF2": {"apart": {"CHOH*": "C to 1 Al and 1 Cu; O to 1 Al", "COH*": "C to 4 Al; O to 1 Al", "H*": "H to 1 Al and 1 Cu"}, "along_the_path": {"before": {"eV_against_the_top_on_the_structures_mesh": -0.58, "parting_C1–H2_Å": 1.16, "bonded": "C to 2 Al"}, "top": {"eV_against_the_top_on_the_structures_mesh": 0.0, "parting_C1–H2_Å": 1.82, "bonded": "C to 2 Al; H to 1 Al and 1 Cu"}, "after": {"eV_against_the_top_on_the_structures_mesh": -0.32, "parting_C1–H2_Å": 2.98, "bonded": "C to 2 Al and 1 Cu; H to 1 Al and 1 Cu"}}, "at_the_top": {"bonds_to_the_slab_Å": {"C1–Al(s)": [1.99, 2.04], "H2–Cu(s)": [1.64], "H2–Al(s)": [1.93]}, "own_bonds_Å": {"C1–O3": 1.33, "O3–H4": 0.98}, "bader_charge_e": -1.38, "bader_charges_e": {"C1": -0.51, "H2": -0.34, "O3": -1.09, "H4": 0.56}, "work_function_eV": {"clean": 4.6, "with_it": 4.45}, "d_band_centre_of_the_bonded_atoms_when_clean_eV": -3.3, "largest_move_of_a_slab_atom_Å": 0.64, "wavenumbers_cm-1": "517i 60 172 308 421 490 544 827 1157 1277 1315 3510", "structure_Å": "C1 0.00 0.00 1.12; H2 -1.35 -1.20 0.87; O3 0.17 0.05 2.45; H4 0.97 -0.44 2.72; Al(s) 1.28 -0.42 -0.41; Al(s) -1.59 0.53 0.04; Cu(s) -0.68 -2.14 -0.28"}}, "run_times": ["a search for a fragment's poses with the learned potential PET-MAD (76 atoms): 132 s on 16 vCPUs (AMD EPYC).", "a search for a step's saddles with the learned potential PET-MAD (76 atoms): 387 s on 16 vCPUs (AMD EPYC).", "rev-vdW-DF2 search for a saddle and its ends in our DFT code, with the learned potential PET-MAD choosing the steps, 2 runs (76 atoms): 545 to 1,640 s each on 16 vCPUs (Intel Xeon).", "rev-vdW-DF2 relaxation of a slab in our DFT code (72 atoms): 53 s on 16 vCPUs (Intel Xeon).", "rev-vdW-DF2 single point on a slab in our DFT code, with a search for lower electronic states, 3 runs (72 to 76 atoms): 18 to 456 s each on 16 vCPUs (AMD EPYC, Intel Xeon).", "r²SCAN+rVV10 single point on a slab in our DFT code, with a search for lower electronic states, 2 runs (72 to 76 atoms): 99 to 152 s each on 16 vCPUs (AMD EPYC, Intel Xeon).", "optB88-vdW single point on a slab in our DFT code, with a search for lower electronic states, 2 runs (72 to 76 atoms): 28 to 88 s each on 16 vCPUs (AMD EPYC, Intel Xeon).", "RPBE single point on a slab in our DFT code, with a search for lower electronic states, 2 runs (72 to 76 atoms): 21 to 30 s each on 16 vCPUs (AMD EPYC).", "searches for saddles and their ends with a learned potential, and not DFT (76 atoms): 16 s on one shared H100.", "rev-vdW-DF2 force constants of an adsorbate by finite differences in our DFT code (76 atoms): 488 s on 16 vCPUs (Intel Xeon)."]}